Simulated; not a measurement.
{"formula": "PbCdF6", "space_group": "P-31c", "property": "refractive index and optical absorption", "method": {"name": "r²SCAN by independent particles, moved to HSE06's gap, without excitons, local fields, phonons or spin–orbit coupling", "program": "dft", "known_error": "In our tests on 54 crystals with direct gaps over 1.2 eV, it missed the refractive index measured below the gap by 3% on average, while Abbe numbers were about a quarter too high, and absorption near the edge was often only half the measured."}, "notes": ["If p, d or f levels of Pb form a band edge, spin–orbit coupling mixes them, which can brighten a weak or forbidden transition, though not one that parity forbids.", "The onsets rest on HSE06's gap, which is too narrow in such halides, and leave out excitons, which lower a real edge and so take back part of that error. In our tests on five, that gap lay from 1.5 eV under the measured edge of absorption to 0.3 above it.", "The remaining notes are on the crystal's structure and ground state.", "The gap of a halide in r²SCAN is typically 25 to 35% too narrow, by our tests."], "structure": {"cell": {"a": 5.277, "c": 10.286}, "sites": [["Pb", "2c", "1/3", "2/3", 0.25], ["Cd", "2b", 0, 0, 0], ["F", "12i", 0.0201, 0.3452, 0.1306]], "relaxed_in": "r²SCAN", "starting_structure": "a calculated one from the Alexandria database"}, "values": {"refractive_index_at_long_wavelengths": 1.58, "electronic_permittivity": 2.49, "refractive_index_at_589_nm": 1.6, "refractive_index_at_589_nm_by_polarisation": {"across c": 1.59, "along c": 1.61}, "birefringence_at_long_wavelengths": 0.017, "birefringence_at_589_nm": 0.018, "abbe_number": 35, "onset_of_direct_absorption_at_1_per_μm_eV": 4.84, "onset_above_band_gap_eV": 0.54, "onset_of_direct_absorption_at_10_per_μm_eV": 5.25, "direct_absorption_at_589_nm_per_μm": 0, "efficiency_of_an_ideal_solar_cell_0.5_μm_thick_by_direct_absorption_percent": 0.0}, "ground_state": {"method": "r²SCAN", "program": "dft", "energy_above_hull_meV_per_atom": 0, "magnetic_order": "none"}, "notes_on_the_results": {"notes": ["Every transition is moved up by 1.23 eV, which makes the least direct gap 4.30 eV, as in HSE06. That is also its band gap.", "The transition across r²SCAN's least direct gap, at Γ, is forbidden or nearly so: its Kane energy 2|p|²/m is under 0.01 eV. The first transition at that point whose mean Kane energy is 1 eV or more lies 0.71 eV higher.", "Direct absorption that is under 1 per μm, but can still matter in a thick piece, begins at the least direct gap of 4.30 eV.", "The polarisations' onsets lie close together: their spread, from where one reaches 1 per μm to where all do, is 0.05 eV.", "Up to 11 eV, the mean ε₂, smoothed by 0.1 eV, has peaks of 1.9 at 6.5 eV, 1.5 at 8.7 eV and 1.3 at 9.9 eV."]}, "run_times": {"this_property": ["HSE06 single point with band energies (16 atoms, 32 k-points, bands at 2 k-points): 29 s on 16 vCPUs (Intel Xeon).", "r²SCAN single point with independent-particle optics (16 atoms, 75 k-points, 128 bands, k·p interpolation between the k-points): 52 s on 4 vCPUs (Intel Xeon).", "r²SCAN single point with independent-particle optics (16 atoms, 75 k-points, 1 k-point for the optics, 27 empty bands): 21 s on 4 vCPUs (Intel Xeon).", "Together these used 13 vCPU-minutes."]}}